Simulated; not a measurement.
{"formula": "Rb3CuCd2Cl9", "space_group": "C2/m", "property": "orbital make-up of the electronic states", "method": {"name": "r²SCAN+U+rVV10 (U = 3 eV on Cu), with Löwdin's projections of the states", "program": "our DFT code", "known_error": "In our tests on eleven compounds of Cr to Ni, VASP's U, which acts on other orbitals than our DFT code's, gave the d states 1 to 9 points more of the valence edge, in one made the lowest empty state another band's, and moved the d states' centre up by up to 0.4 eV and the anion's p down by up to 0.6 in the five where those were compared, while another choice of orbitals often changes a share by 10 to 60% of itself."}, "notes": ["Our DFT code projects the states on free atoms' orbitals, made orthogonal by Löwdin's method, and our own script averages over energy, so counts and shares are approximate.", "A shell's centre is the mean energy of the middle 80% of its filled states, over all its element's atoms, and its marks are the means around their 10% and 90% points. Its count includes its share of the bonds, so a formally empty shell has one too.", "In our tests against measurement (in arXiv:1505.05245 and arXiv:2007.11150), r²SCAN put the d states of Zn and Cd 1.6 to 3.2 eV too high.", "Energies are from the valence-band top, and states are counted down to −12 eV, or −17 for Rb 4p, Cd 4d and Cl 3p. A shell may have gaps between its marks, so its centre is a mean and needn't be a level. Weight in a distant band can pull a mark far out, and the centre too.", "The U lowers the filled states of the shell that it acts on and raises the empty ones, so these figures depend on its size.", "The shares of the highest filled and the lowest empty state are means over any states that are degenerate with them. Those within 0.3 eV can differ, since a flatter band nearby can outweigh that state.", "The rest of the states lies in shells that aren't named, such as most elements' outer s, or in no orbital, as between the atoms. Most metals' empty p shells aren't projected on, so their neighbours' counts and shares take in part of that weight.", "These states are calculated without spin–orbit coupling, which would split Rb 4p.", "The remaining notes are on the crystal's structure and ground state.", "In our tests on five chlorides and bromides, the gap in r²SCAN with a U was up to 1.5 eV too narrow.", "r²SCAN+U+rVV10 can choose the wrong magnetic order, or give one to a crystal that really has none.", "With a U, an order of the d orbitals can distort a crystal far more than it really does."], "caution": "The crystal's structure or ground state is in some doubt; see the notes after the results.", "values": {"filled_shells": {"Rb 4p": {"electrons_per_atom": 6.0, "centre_eV": -8.88, "lower_mark_eV": -8.9, "upper_mark_eV": -8.8}, "Cu 3d": {"electrons_per_atom": 9.3, "centre_eV": -3.44, "lower_mark_eV": -4.8, "upper_mark_eV": -1.5}, "Cd 4d": {"electrons_per_atom": 10.0, "centre_eV": -7.06, "lower_mark_eV": -7.4, "upper_mark_eV": -6.5}, "Cl 3p": {"electrons_per_atom": 5.7, "centre_eV": -1.63, "lower_mark_eV": -3.8, "upper_mark_eV": -0.6}}, "shares_within_0.3_eV_of_the_valence_band_top_percent": {"Cl 3p": 81, "Cu 3d": 12, "Cd 4d": 5, "the rest": 2}, "shares_within_0.3_eV_of_the_conduction_band_bottom_percent": {"Cu 3d": 53, "Cl 3p": 40, "Cd 4d": 1, "the rest": 6}, "shares_of_the_highest_filled_state_percent": {"Cl 3p": 80, "Cu 3d": 13, "Cd 4d": 6, "the rest": 1}, "shares_of_the_lowest_empty_state_percent": {"Cu 3d": 55, "Cl 3p": 37, "Cd 4d": 1, "the rest": 7}}, "structure": {"cell": {"a": 12.649, "b": 7.077, "c": 8.775, "beta": 91.4}, "sites": [["Rb", "2a", 0, 0, 0], ["Rb", "4i", 0.3295, 0, 0.677], ["Cu", "2c", 0, 0, 0.5], ["Cd", "4i", 0.338, 0, 0.1785], ["Cl", "2b", 0, 0.5, 0], ["Cl", "4e", 0.25, 0.25, 0], ["Cl", "4i", 0.1884, 0, 0.3593], ["Cl", "8j", 0.0592, 0.2317, 0.6686]], "relaxed_in": "r²SCAN+U+rVV10 (U = 3 eV on Cu)", "starting_structure": "a calculated one from the Alexandria database"}, "ground_state": {"method": "r²SCAN+U+rVV10", "program": "our DFT code", "energy_above_hull_meV_per_atom": 28, "magnetic_order": "antiferromagnetic"}, "notes_on_the_results": {"notes": ["The highest energy at which Rb 4p holds most of the states is −8.79 eV, and the next band begins 1.30 eV above that.", "The remaining notes are on the crystal's structure and ground state.", "The crystal's relaxation began in space group P-3m1 with 15 atoms in the primitive cell, and didn't keep that symmetry.", "The electrons with a U may settle in several states, and this is the lowest that a search found in this cell."]}, "run_times": {"this_property": ["Our DFT code, r²SCAN+U+rVV10 single point with density of states (30 atoms, 36 k-points, 324-point k-mesh for the density of states, spin-polarised): 8.2 min on 16 vCPUs (Intel Xeon)."]}}